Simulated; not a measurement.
{"formula": "LaYZn2As2O2", "space_group": "P4mm", "property": "point defect", "of": {"defect": "As vacancy", "site": ["As", "1a", 0, 0, 0.456]}, "method": {"name": "HSE06 supercell at one k-point, with the atoms held where r²SCAN left them after a search in PBEsol, and corrected for its size", "program": "VASP 6.6.1, with our DFT code for the band gap and the permittivities, and pydefect 0.10.1 for the correction", "known_error": "Seven anion vacancies' levels were 0.5 eV from measured ones on average."}, "notes": ["The remaining notes are on the crystal's structure and ground state.", "The gap in r²SCAN is typically 20 to 30% too narrow, by our tests."], "caution": "Some of these results are doubtful; see the notes after them.", "structure": {"cell": {"a": 4.014, "c": 9.005}, "sites": [["La", "1a", 0, 0, 0], ["Y", "1b", 0.5, 0.5, 0.2555], ["Zn", "2c", 0.5, 0, 0.6294], ["As", "1a", 0, 0, 0.456], ["As", "1b", 0.5, 0.5, 0.8042], ["O", "2c", 0.5, 0, 0.1415]], "relaxed_in": "r²SCAN", "starting_structure": "a calculated one from the Open Quantum Materials Database"}, "values": {"host_band_gap_eV": 1.57, "stable_charges": [1, 0, -1, -2, -3], "transition_levels": [{"charges": "+1/0", "above_valence_band_eV": 1.2, "below_conduction_band_eV": 0.37}, {"charges": "0/-1", "above_valence_band_eV": 1.26, "below_conduction_band_eV": 0.32}, {"charges": "-1/-2", "above_valence_band_eV": 1.36, "below_conduction_band_eV": 0.21}, {"charges": "-2/-3", "above_valence_band_eV": 1.43, "below_conduction_band_eV": 0.14}]}, "ground_state": {"method": "r²SCAN", "program": "our DFT code", "energy_above_hull_meV_per_atom": 10, "magnetic_order": "none"}, "notes_on_the_results": {"notes": ["Charges from +3 to −3 were calculated, in a supercell of 64 atoms whose images lie 11.4 Å apart. There, at one mean-value k-point, away from Γ, VASP relaxed 18 defect structures with PBEsol, and then, with r²SCAN, the best at each charge that the defect held. A relaxation stops, often at its first step in the second functional, once it is predicted to gain under 4 meV more in the first or 8 meV in the second, and that gain is counted. One that runs out of steps may have up to 50 meV left. The size correction (after Kumagai and Oba) uses a static permittivity of 19 to 28 by axis. Of two sites it is on the one that is lowest at a charge of +3, by 0.18 eV in PBEsol. Its other charges were started only there, and on another site its levels may differ.", "VASP then ran HSE06 on five of the defect's structures and on the perfect cell, with the atoms held. Those are the states that were stable in r²SCAN or might become so, and the hybrid hasn't tested any other charge. The valence-band top is the perfect cell's highest level, moved by r²SCAN's step from its k-point to the true top, and the gap of 1.6 eV is HSE06's by our DFT code.", "As the Fermi level rises through the gap, the defect's charge goes from +1 to 0, then −1, then −2, then −3. (+1/0) lies 1.20 eV above the valence-band top and 0.37 eV below the conduction-band bottom. (0/−1) lies 1.26 eV above the valence-band top and 0.32 eV below the conduction-band bottom. (−1/−2) lies 1.36 eV above the valence-band top and 0.21 eV below the conduction-band bottom. (−2/−3) lies 1.43 eV above the valence-band top and 0.14 eV below the conduction-band bottom.", "Counting from the valence-band top, the study from r²SCAN's energies, in the same gap, has (+1/0) at 1.10 eV; (0/−1) at 1.17 eV; (−1/−2) at 1.21 eV; (−2/−3) at 1.35 eV.", "At a charge of +1, its 4 nearest Zn (at first 2.54 Å away) move about 0.15 Å inwards. At a charge of 0, with one unpaired electron and 33% of the atoms' spin on two Zn, its 4 nearest Zn (at first 2.54 Å away) move about 0.25 Å inwards. At a charge of −1, its 4 nearest Zn (at first 2.54 Å away) move about 0.4 Å inwards. At a charge of −2, with one unpaired electron and 59% of the atoms' spin on three Zn and three As, one Zn atom nearby moves 1.9 Å towards the site, and then has 3 Zn at 2.50 to 2.67 Å and 2 Y at 3.08 Å. At a charge of −3, one Zn atom nearby moves 2.0 Å, into the empty site, and then has 3 Zn at 2.43 to 2.55 Å and 2 Y at 3.05 Å.", "That near the conduction-band bottom, and at so high a charge, (−1/−2) and (−2/−3) may not lie in the gap at all, given the error of the correction for the cell's size.", "At a charge of −3 it has in effect become Zn on As's site beside a vacancy of Zn. No barrier to that change was calculated, so a plain vacancy may persist, with other levels. Only the nearest neighbours are listed, so longer bonds may be left out.", "The charges 0, −1 and −2 are stable by 0.05 eV at most, which is within this method's error, so they may not all be stable."]}, "run_times": {"this_property": ["Our DFT code, r²SCAN single point (8 atoms, 64 k-points): 22 s on 4 vCPUs (Intel Xeon).", "Our DFT code, HSE06 single point with band energies (8 atoms, 147 k-points, bands at 1 k-point): 1.8 min on 16 vCPUs (Intel Xeon).", "Our DFT code, r²SCAN single point with band energies (8 atoms, 128 k-points, bands at 4 k-points): 14 s on 4 vCPUs (Intel Xeon).", "Our DFT code, r²SCAN DFPT Γ-point phonons, permittivity and Born charges with their ground state (8 atoms, 144 k-points, 486-point k-mesh for the density and further k-points of its own for the field's response): 90 s on 16 vCPUs (Intel Xeon).", "pydefect, finite-size charge corrections, 23 runs: 1 to 4 s each on 4 vCPUs, summing to 51 s.", "Its runs, timed or not, include those on the perfect crystal, and the semilocal search for the defect's structures."]}}